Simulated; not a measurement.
{"formula": "BaCrSn2F8", "space_group": "P-1", "property": "orbital make-up of the electronic states", "method": {"name": "r²SCAN+U+rVV10 (U = 1 eV on Cr), with Löwdin's projections of the states", "program": "our DFT code", "known_error": "In our tests on eleven compounds of Cr to Ni, VASP's U, which acts on other orbitals than our DFT code's, gave the d states 1 to 9 points more of the valence edge, in one made the lowest empty state another band's, and moved the d states' centre up by up to 0.4 eV and the anion's p down by up to 0.6 in the five where those were compared, while another choice of orbitals often changes a share by 10 to 60% of itself."}, "notes": ["Our DFT code projects the states on free atoms' orbitals, made orthogonal by Löwdin's method, and our own script averages over energy, so counts and shares are approximate.", "A shell's centre is the mean energy of the middle 80% of its filled states, over all its element's atoms, and its marks are the means around their 10% and 90% points. Its count includes its share of the bonds, so a formally empty shell has one too.", "What a shell has below the lowest energy that is counted, as in the 2s bands of N, O and F, is left out, so its count can be short.", "Energies are from the valence-band top, and states are counted down to −12 eV, or −17 for Ba 5p and Sn 5s. A shell may have gaps between its marks, so its centre is a mean and needn't be a level. Weight in a distant band can pull a mark far out, and the centre too.", "The U lowers the filled states of the shell that it acts on and raises the empty ones, so these figures depend on its size.", "The shares of the highest filled and the lowest empty state are means over any states that are degenerate with them. Those within 0.3 eV can differ, since a flatter band nearby can outweigh that state.", "The rest of the states lies in shells that aren't named, such as most elements' outer s, or in no orbital, as between the atoms. Most metals' empty p shells aren't projected on, so their neighbours' counts and shares take in part of that weight.", "The empty d shell of Ba is projected on for the shares, and not for the counts.", "The d shell of Ba is wide enough to take in part of the neighbours' states, so its weight in the filled states can be too high.", "These states are calculated without spin–orbit coupling, which would split Ba 5p and Sn 5p.", "The remaining notes are on the crystal's structure and ground state.", "In our tests on five chlorides and bromides, the gap in r²SCAN with a U was up to 1.5 eV too narrow. We have tested no fluoride, whose gap may be several eV too narrow.", "r²SCAN+U+rVV10 can choose the wrong magnetic order, or give one to a crystal that really has none."], "caution": "The crystal's structure or ground state is in some doubt; see the notes after the results.", "structure": {"cell": {"a": 4.199, "b": 6.333, "c": 7.556, "alpha": 79.88, "beta": 68.04, "gamma": 87.25}, "sites": [["Ba", "1a", 0, 0, 0], ["Cr", "1b", 0, 0, 0.5], ["Sn", "2i", 0.3545, 0.4952, 0.2651], ["F", "2i", 0.2227, 0.8522, 0.6679], ["F", "2i", 0.1153, 0.404, 0.8117], ["F", "2i", 0.2984, 0.8655, 0.2792], ["F", "2i", 0.5243, 0.7009, -0.0297]], "relaxed_in": "r²SCAN+U+rVV10 (U = 1 eV on Cr)", "starting_structure": "a calculated one from the Alexandria database"}, "values": {"filled_shells": {"Ba 5p": {"electrons_per_atom": 5.9, "centre_eV": -11.73, "lower_mark_eV": -11.9, "upper_mark_eV": -10.2}, "Cr 3d": {"electrons_per_atom": 4.3, "centre_eV": -1.19, "lower_mark_eV": -5.4, "upper_mark_eV": -0.1}, "Sn 5s": {"electrons_per_atom": 1.7, "centre_eV": -4.39, "lower_mark_eV": -8.7, "upper_mark_eV": -1.0}, "Sn 5p": {"electrons_per_atom": 0.9, "centre_eV": -4.76, "lower_mark_eV": -7.0, "upper_mark_eV": -1.5}, "F 2p": {"electrons_per_atom": 5.7, "centre_eV": -5.02, "lower_mark_eV": -6.8, "upper_mark_eV": -3.7}}, "shares_within_0.3_eV_of_the_valence_band_top_percent": {"Cr 3d": 69, "Sn 5s": 11, "F 2p": 11, "Sn 5p": 2, "the rest": 6}, "shares_within_0.3_eV_of_the_conduction_band_bottom_percent": {"Sn 5p": 45, "Cr 3d": 17, "F 2p": 6, "Sn 5s": 4, "Ba 5d": 2, "the rest": 26}, "shares_of_the_highest_filled_state_percent": {"Cr 3d": 56, "Sn 5s": 22, "F 2p": 13, "Sn 5p": 2, "Ba 5d": 1, "the rest": 7}, "shares_of_the_lowest_empty_state_percent": {"Sn 5p": 44, "Cr 3d": 16, "F 2p": 5, "Sn 5s": 4, "Ba 5d": 3, "the rest": 27}}, "ground_state": {"method": "r²SCAN+U+rVV10", "program": "our DFT code", "energy_above_hull_meV_per_atom": 72, "magnetic_order": "antiferromagnetic"}, "notes_on_the_results": {"notes": ["The highest energy at which Ba 5p holds most of the states is −11.58 eV, and the next band begins 2.45 eV above that.", "The remaining notes are on the crystal's structure and ground state.", "The crystal's relaxation moved far from the starting structure.", "The crystal's strongest bonds, judged by their lengths, formed layers before its relaxation, and now form a three-dimensional network.", "The electrons with a U may settle in several states, and this is the lowest that a search found in this cell."]}, "run_times": {"this_property": ["Our DFT code, r²SCAN+U+rVV10 single point with density of states, 2 runs (24 atoms, 4×4×4 k-mesh, 504-point k-mesh for the density of states, spin-polarised): 4.6 to 4.8 min each on 16 vCPUs (AMD EPYC).", "Of these, the runs added for the analysis of the shells (methods run: r²SCAN+U+rVV10) used 74 vCPU-minutes.", "Of these, the runs added for the analysis of the band edges (methods run: r²SCAN+U+rVV10) used 76 vCPU-minutes.", "A calculation may also rest on runs that weren't added for it."]}}